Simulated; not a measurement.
{"formula": "Li6Ho(BO3)3", "space_group": "P2_1/c", "property": "point defect", "of": {"defect": "Li on Ho's site"}, "method": {"name": "DD-RSH-CAM supercell at one k-point, with the atoms held where r²SCAN left them after a search in PBEsol, and corrected for its size", "program": "VASP 6.6.1, with our DFT code for the band gap and the permittivities, and pydefect 0.10.1 for the correction"}, "notes": ["Charges from +2 to −2 were calculated, in a supercell of 228 atoms whose images lie 10.9 Å apart. There, at one mean-value k-point, away from Γ, VASP relaxed 16 defect structures with PBEsol, and then, with r²SCAN, the best at each charge that the defect held. A relaxation stops, often at its first step in the second functional, once it is predicted to gain under 4 meV more in the first or 8 meV in the second, and that gain is counted. One that runs out of steps may have up to 50 meV left. The size correction (after Kumagai and Oba) uses a static permittivity of 6.9 to 9.0 by axis.", "Only the nearest neighbours are listed, so longer bonds may be left out.", "In our tests on nine oxides of Zn, Cd or main-group metals, DD-RSH-CAM's gap was always wider than the measured one, by 0.7 eV on average. So this gap may be too wide, and levels may lie nearer one edge or both than is given.", "The remaining notes are on the crystal's structure and ground state.", "Ho is calculated as trivalent, with its 4f electrons held in the core, so their moment and levels are left out. Its PAW file is pslibrary's, regenerated with an added f projector that was set by agreement with VASP.", "The gap in r²SCAN is usually too narrow, but the 4f levels that are left out, above all Pr's and Tb's, can really lie inside a wide gap, and make the real one narrower still."], "caution": "Some of these results are doubtful; see the notes after them.", "values": {"host_band_gap_eV": 9.13, "stable_charges": [0, -1, -2], "further_charges_may_be_stable": true, "transition_levels": [{"charges": "0/-1", "above_valence_band_eV": null, "below_conduction_band_eV": null}, {"charges": "-1/-2", "above_valence_band_eV": 3.44, "below_conduction_band_eV": 5.69}]}, "structure": {"cell": {"a": 7.144, "b": 16.285, "c": 6.611, "beta": 105.28}, "sites": [["Li", "4e", 0.0459, 0.03, 0.1705], ["Li", "4e", 0.0609, 0.7049, 0.0457], ["Li", "4e", 0.1936, 0.5347, 0.0557], ["Li", "4e", 0.2154, 0.2058, 0.8657], ["Li", "4e", 0.3643, 0.0531, 0.9166], ["Li", "4e", 0.4291, 0.0037, 0.3236], ["Ho", "4e", 0.4194, 0.6903, 0.8475], ["B", "4e", 0.0599, 0.6155, 0.6892], ["B", "4e", 0.2147, 0.1213, 0.5001], ["B", "4e", 0.4145, 0.6354, 0.3381], ["O", "4e", 0.0363, 0.0884, 0.4141], ["O", "4e", 0.0782, 0.6987, 0.7292], ["O", "4e", 0.1076, 0.0788, 0.9241], ["O", "4e", 0.2237, 0.5685, 0.7711], ["O", "4e", 0.2409, 0.2032, 0.5581], ["O", "4e", 0.3526, 0.6854, 0.1648], ["O", "4e", 0.3818, 0.0744, 0.5401], ["O", "4e", 0.4104, 0.5525, 0.3238], ["O", "4e", 0.491, 0.674, 0.5289]], "relaxed_in": "r²SCAN", "starting_structure": "a measured one from the Crystallography Open Database"}, "ground_state": {"method": "r²SCAN", "program": "our DFT code", "energy_above_hull_meV_per_atom": 2, "magnetic_order_without_4f_moments": "none"}, "notes_on_the_results": {"notes": ["VASP then ran DD-RSH-CAM on three of the defect's structures and on the perfect cell, with the atoms held. Those are the states that were stable in r²SCAN or might become so, and the hybrid hasn't tested any other charge. The valence-band top is the perfect cell's highest level, moved by r²SCAN's step from its k-point to the true top, and the gap of 9.1 eV is DD-RSH-CAM's by our DFT code. The 4f electrons of Ho are held in the core, so any band edge, level or trapping that they would bring is left out. DD-RSH-CAM's share of exact exchange falls from 100% at short range to 38% at long range, which is the inverse of the crystal's electronic permittivity, and is half way between at 0.3 Å.", "As the Fermi level rises through the gap, the defect's charge goes from 0 to −1, then −2. (0/−1) isn't settled: at a charge of 0, a further hole may well be held like the one before it, but this method can't show by how much. (−1/−2) lies 3.44 eV above the valence-band top and 5.69 eV below the conduction-band bottom. It isn't known whether the defect can turn positive.", "Counting from the valence-band top, the study from r²SCAN's energies, in HSE06's gap of 6.6 eV, has (0/−1) not settled; (−1/−2) at 2.60 eV. That puts (−1/−2) 3.99 eV below HSE06's conduction-band bottom. That study's energy at a charge of −1 isn't plain r²SCAN's, whose self-interaction tends to spread a carrier. The trapped hole's energy is taken from its orbital, as calculated in the same structure without that carrier.", "At a charge of −2, it has 6 O at 2.07 to 2.60 Å, where Ho had 8 O at 2.27 to 2.50 Å (of which 2 O are now 2.69 to 2.83 Å away), and lies 0.3 Å off the site. At a charge of −1, with one unpaired electron and 78% of the atoms' spin on one O, it has 5 O at 1.98 to 2.67 Å, where Ho had 8 O at 2.27 to 2.50 Å (of which 3 O are now 2.86 to 3.03 Å away), and lies 0.6 Å off the site.", "At a charge of −1, DD-RSH-CAM leaves a force of 1.8 eV/Å, net of any in the perfect cell, on an atom, so that state might gain up to some tenths of an eV by relaxing. With self-interaction taken out, the study in r²SCAN traps a hole 2.60 eV from the valence-band top, at a charge of −1. Methods can differ by half an eV or more on such a carrier, even on one structure."], "on_the_method": {"known_error": "This sort of defect wasn't checked systematically, but donors' levels deeper than 0.1 eV were 0.4 eV from measured ones on average, and anion vacancies' 0.2 eV."}}, "run_times": {"this_property": ["Our DFT code, r²SCAN DFPT permittivity and Born charges with their ground state (76 atoms, 16 k-points): 12 min on 16 vCPUs (Intel Xeon).", "Our DFT code, RPA@r²SCAN dielectric matrix at one q-point with its ground state (76 atoms, 2 k-points, 3,095 empty bands, 100 eV screening cutoff): 4.1 min on 16 vCPUs (AMD EPYC).", "Our DFT code, DD-RSH-CAM single point (76 atoms, 10 k-points): 4.3 min on 32 vCPUs (Intel Xeon).", "Our DFT code, r²SCAN single point (76 atoms, 16 k-points): 13 s on 16 vCPUs (AMD EPYC).", "Our DFT code, HSE06 single point (76 atoms, 10 k-points): 3.0 min on 32 vCPUs (AMD EPYC).", "Our DFT code, r²SCAN single point with band energies (76 atoms, 24 k-points, bands at 4 k-points): 19 s on 16 vCPUs (AMD EPYC).", "Our DFT code, r²SCAN DFPT Γ-point phonons, permittivity and Born charges with their ground state (76 atoms, 16 k-points): 1.8 h on 16 vCPUs (AMD EPYC).", "pydefect, finite-size charge corrections, 27 runs: 3 to 10 s each on 4 vCPUs, summing to 2.3 min.", "Its runs, timed or not, include those on the perfect crystal, and the semilocal search for the defect's structures."]}}